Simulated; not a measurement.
{"formula": "K2Hg2TeO6", "space_group": "C2/m", "property": "band gap", "method": {"name": "HSE06, without phonons or spin–orbit coupling, but for the values that name the coupling", "program": "dft", "known_error": "In our tests on 150 semiconductors to which it gave 1 to 4 eV, HSE06 missed the measured gap by 0.3 eV on average, and was up to about 1 eV too narrow in ionic ones."}, "notes": ["The change that spin–orbit coupling makes to the gap is from HSE06 made self-consistent with it."], "structure": {"cell": {"a": 6.073, "b": 9.793, "c": 6.583, "beta": 112.28}, "sites": [["K", "4g", 0, 0.1831, 0], ["Hg", "4h", 0, 0.334, 0.5], ["Te", "2c", 0, 0, 0.5], ["O", "4i", 0.2134, 0, 0.3356], ["O", "8j", 0.1936, 0.1415, 0.6934]], "relaxed_in": "r²SCAN", "starting_structure": "a calculated one from the Alexandria database"}, "values": {"band_gap_eV": 1.98, "gap_type": "direct", "valence_top_at": "Γ", "conduction_bottom_at": "Γ", "least_direct_gap_eV": 1.98, "band_gap_with_spin_orbit_eV": 1.95, "least_direct_gap_with_spin_orbit_eV": 1.95}, "ground_state": {"method": "r²SCAN", "program": "dft", "energy_above_hull_meV_per_atom": 37, "band_gap_eV": 1.02, "band_gap_with_spin_orbit_eV": 1.0, "magnetic_order": "none"}, "run_times": {"this_property": ["HSE06 single point with band energies (11 atoms, 100 k-points, bands at 5 k-points): 45 s on 16 vCPUs (Intel Xeon).", "HSE06 single point (11 atoms, 3×3×3 k-mesh): 16 s on 16 vCPUs (Intel Xeon).", "HSE06+SOC single point (11 atoms, 3×3×3 k-mesh): 43 s on 16 vCPUs (Intel Xeon).", "Together these used 28 vCPU-minutes."]}}